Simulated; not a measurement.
{"material": "amorphous Ga₀.₈La₀.₂O₁.₅ on 4H-SiC", "family": "amorphous insulators on GaN and silicon carbide", "design": {"channel": "4H-SiC", "host": "Ga", "guest": "La", "share": 0.2, "nitrogen": 0}, "what": "band alignment of amorphous Ga₀.₈La₀.₂O₁.₅ on 4H-SiC(0001)", "method": "The line-up is the mean of 10 stacks in r²SCAN, and the insulator's edges are the median of 6 vibrating cells in dielectric-dependent PBE0. All were quenched with the learned potential PET-MAD. The channel's edges are HSE06's, with spin–orbit coupling. The code is our DFT code, but for the channel's lattice and spin–orbit shift and the permittivity, which are VASP's. The interfaces are abrupt, with no interlayer. A stack has a gap if r²SCAN gives it over 0.3 eV at its one k-point. The others are averaged in, and the barriers are unsound if they are the majority. The optical permittivity is from r²SCAN in VASP.", "check_against_measurements": {"summary": "Barriers for holes were compared with 18 photoemission values from three groups, mostly of simple oxides on GaN. A change of insulator within one group's values was 0.63 eV off, against 1.03 eV for predicting no change, but among the metal oxides alone it was hardly better than predicting no change. Barriers for electrons failed the same check (1.6 eV off, no better than no change), and oxynitrides, the interface's own dipole and the other properties are unchecked.", "properties": {"barrier for holes": {"bar": "missed, with an error in a change of 0.63 eV, where 0.5 was allowed and predicting no change gives 1.03", "least_change_taken_as_resolved": "0.65 eV"}}, "failed": {"barrier for electrons": "an error in a change of 1.63 eV, against a bar of 0.50 and 1.60 for predicting no change"}}, "known_limit": "Against 12 measured cases on GaN and SiC, ten of this method's conduction edges were within about 0.8 eV, as often high as low. MgO's was about 3 eV too low, and that of an oxide of Al and Ti 1.5 eV too high. So a change in the barrier for electrons between insulators was no better than predicting none.", "caveats": ["By our own rule, a cell is partly crystallised if its cations' strongest Bragg peak is over half a perfect crystal's. Glassy ones have 0.15 to 0.4 of it, and some lie between.", "The hybrid's gaps of these glasses can miss those of real films by about 2 eV either way. Silica's is 9.9 eV against a measured 8.9 (Afanas'ev and Stesmans, 2000), and MgO's barriers on GaN are 2.3 eV for holes and 0.1 for electrons, against a measured 1.2 and 2.8 (Supardan and colleagues, 2019)."], "percent_of_stacks_with_a_gap": 100.0, "channel_gap_ev": 3.137, "values": {"electron_barrier_ev": -0.463, "hole_barrier_ev": 2.38, "insulator_gap_ev": 5.055, "density_g_cm3": 5.166, "optical_permittivity": 3.494}, "standard_errors_of_sampling": {"electron_barrier_ev": 0.107, "hole_barrier_ev": 0.101, "insulator_gap_ev": 0.06, "density_g_cm3": 0.049, "optical_permittivity": 0.028}, "partly_crystallised_but_counted_with_the_rest": {"stacks": "0 of 10", "cells_of_the_glass": "0 of 6"}, "definitions": "The barrier for holes is the channel's valence edge less the insulator's, and that for electrons is the insulator's conduction edge less the channel's. By our own rule, the glass's valence edge passes over one filled level for every 20 anions, which in oxides usually puts it 0.2 to 0.7 eV under the highest, and with nitrogen can put it further. Its conduction edge passes over up to as many empty levels that are spread over fewer than ten atoms.", "run_times": ["r²SCAN and HSE06 on the channel's crystal in our DFT code (8 atoms): 8 s on 16 vCPUs (Intel Xeon).", "melt, quench and vibrations of the glass with PET-MAD, 6 runs (115 atoms): 2,805 to 3,115 s each on 4 vCPUs (AMD EPYC).", "r²SCAN relaxation of the glass in our DFT code, 6 runs (115 atoms): 160 to 260 s each on 16 vCPUs (AMD EPYC, Intel Xeon).", "levels of the glass in our DFT code, once with HSE06 and twice with dielectric-dependent PBE0, 6 runs (115 atoms): 448 to 508 s each on 16 vCPUs (AMD EPYC).", "melt and quench of the insulator on the channel with PET-MAD, 10 runs (290 atoms): 1,436 to 1,788 s each on 16 vCPUs (AMD EPYC).", "r²SCAN relaxation of the stack in our DFT code, 10 runs (386 atoms): 267 to 905 s each on 16 vCPUs (AMD EPYC, Intel Xeon)."]}